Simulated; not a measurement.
{"step": "Al–O + HF → Al–F + H–O", "site": "one of the stack's own Al–O bonds", "place": "0.9 Å into the amorphous Al₂O₃ from interface 1, the upper (001) face of Ge under Al₂O₃", "stack": "Al₂O₃ on Ge(001)", "series": ["the reactions of one bond (at Al156–O98, one of the stack's own Al–O bonds) in a stack of Al₂O₃ on Ge(001), by the reagent"], "model": "The clean cell has 242 atoms and is 11.4 × 11.4 Å in the plane. It repeats 17 Å of Ge and 13 Å of amorphous Al₂O₃, with no vacuum. The cell is a periodic stack of 17 Å of Ge(001), at its own r²SCAN lattice in the plane, and 13 Å of amorphous Al₂O₃, of about 3.1 g/cm³. The channel's two faces have 25 Ge–O and 4 Ge–H bonds, and 2 Ge–Ge between their own atoms. The film has just enough oxygen to close every shell. The learned potentials NEP89 and PET-MAD melted the film and cooled it over about 140 ps, with restraints that kept the faces' chosen bonds, the layers and a small dipole, and kept it from crystallising. It was chosen from several such quenches for a clean gap and a weak field in the channel, in r²SCAN. r²SCAN made and undid 12 defects in it, to let it settle, and relaxed its atoms and its period. A real interface has many local structures, and this is only one model. ", "method": "Plane-wave PAW DFT in our DFT code, with waves that fade out about a cutoff of 510 eV and end at 561, the one k-point (¼, ¼, ¼) and 0.01 eV of Gaussian smearing. A model of springs sketched routes for this step, with its possible partners and the sides from which they meet. PET-MAD and another learned potential followed those, and proposed 2 routes. The meta-GGA r²SCAN took a single point at each one's top, and relaxed the ends of each, with all atoms free in a fixed lattice. It ran a climbing-image nudged elastic band of five inner images on 2 of them, and the one with about the lowest top is given, with a preference for the named bonds and for low ends. The screened hybrid HSE06 then relaxed that route's ends and band again. The values in the double range-separated hybrid HISS are single points on HSE06's structures. The values in r²SCAN+rVV10 and the GGA RPBE are single points on r²SCAN's structures. The periodic images of each stage's fitted dipole are removed by this study's own model of layered dielectrics. Every functional's start, top and end were solved with a search for lower electronic states. This is one step at one site of one model, and another mechanism can be lower. The energies have no vibrations, tunnelling or temperature.", "known_errors": "Against 10 measured activation energies of H₂'s reaction with dangling bonds and of the H's loss, with zero-point terms, HSE06 was 0.35 eV off on average (16% of their size). That missed our marks, but beat predicting no change between like cases. The others' mean misses were: HISS 0.36 eV (17%), r²SCAN 0.39 eV (18%). At the Si and Ge of a channel, its barriers counted from H₂ in the gas were on average 0.33 eV too low (21%), and its energies to free an H atom 0.48 eV too high (18%). Some of the measured barriers count from H₂ dissolved in the oxide, which could move that first error by 0.1 eV (6%) either way. Those are all in Si, SiGe, SiC or SiO₂, and no other material's, passivant's or step's energy was checked. In 162 cases drawn at random, a wider search from another seed found a top over 0.1 eV lower in r²SCAN for 11, by up to 1.05 eV (65% of its barrier). In 124 cases, VASP's r²SCAN barrier on the same structures differed by 0.01 eV on average (0.9%).", "notes": ["In HSE06 and r²SCAN the end lies under 0.03 eV below the top, and so is hardly a minimum."], "conventions": "The reaction energy is the end's less the start's. Each is this route's own local minimum, with the reactants or the products side by side, and their lowest form can lie well under it. Atoms keep their numbers in the clean stack, but for added ones and the site's own H, which follow those, and z runs across the layers. Each near atom is given in one periodic image, so a bond may cross the cell's edge. An IAO charge is an atom's charge in our DFT code's intrinsic atomic orbitals.", "bonds_in_HSE06": {"broken": ["O98–Al156", "F243–H244"], "formed": ["O98–H244", "Al156–F243"]}, "barrier_eV": {"HSE06": 1.04, "HISS": 1.06, "r²SCAN": 0.99, "r²SCAN+rVV10": 0.99, "RPBE": 1.03}, "reverse_barrier_eV": {"HSE06": 0.02, "HISS": 0.03, "r²SCAN": 0.01, "r²SCAN+rVV10": 0.01, "RPBE": 0.0}, "reaction_energy_eV": {"HSE06": 1.03, "HISS": 1.03, "r²SCAN": 0.98, "r²SCAN+rVV10": 0.97, "RPBE": 1.03}, "eV over the neutral site alone and HF in the gas": {"start": {"HSE06": -0.25, "HISS": -0.3, "r²SCAN": -0.46, "r²SCAN+rVV10": -0.64, "RPBE": 0.09}, "top": {"HSE06": 0.79, "HISS": 0.76, "r²SCAN": 0.53, "r²SCAN+rVV10": 0.35, "RPBE": 1.12}, "end": {"HSE06": 0.78, "HISS": 0.72, "r²SCAN": 0.52, "r²SCAN+rVV10": 0.34, "RPBE": 1.12}}, "agreement_of_the_functionals": {"spread_of_the_barrier": "0.07 eV, or 7% of HSE06's barrier", "all_give_the_reaction_energy_one_sign": true}, "paths": {"HSE06": {"distance_along_it_angstrom": [0.0, 0.77, 1.53, 1.97, 2.79, 3.55, 3.8], "uncorrected_energy_eV": [0.0, 0.13, 0.23, 0.25, 0.66, 1.04, 1.03], "lengths_angstrom": {"O98–Al156": [2.03, 2.06, 2.16, 2.34, 2.65, 2.75, 2.8], "O98–H244": [3.2, 2.54, 1.81, 1.59, 1.46, 1.15, 1.05], "Al156–F243": [3.29, 3.3, 3.42, 3.29, 2.66, 1.98, 1.85], "F243–H244": [0.96, 0.93, 0.94, 0.95, 0.97, 1.16, 1.32]}}, "r²SCAN": {"distance_along_it_angstrom": [0.0, 0.67, 1.45, 2.05, 2.78, 3.44, 3.68], "uncorrected_energy_eV": [0.0, 0.11, 0.21, 0.28, 0.7, 0.99, 0.98], "lengths_angstrom": {"O98–Al156": [2.03, 2.06, 2.15, 2.42, 2.66, 2.74, 2.8], "O98–H244": [3.18, 2.59, 1.82, 1.56, 1.44, 1.16, 1.06], "Al156–F243": [3.27, 3.3, 3.4, 3.16, 2.57, 1.99, 1.86], "F243–H244": [0.96, 0.94, 0.94, 0.96, 0.99, 1.17, 1.32]}}}, "hydrogen's_vibrations_in_r²SCAN": {"moving_atoms_with_all_others_held": ["H244"], "harmonic_modes_per_cm": {"start": [824, 863, 3091], "top": [1064, 1281, 1481], "end": [1098, 1338, 2109]}, "note": "The top's unstable mode needs atoms that are held here, so it isn't among these, and the top's zero-point term keeps a mode too many.", "zero_point_energy_to_add_eV": {"barrier": {"H": -0.059, "D": -0.042}, "reverse_barrier": {"H": -0.045, "D": -0.032}, "reaction_energy": {"H": -0.014, "D": -0.01}}}, "rates": {"about": "Estimates as (kT/h) exp(−barrier/kT), with any zero-point term above, and with no entropy or tunnelling. They are for atoms that already lie as at that end, so the supply of a reactant isn't in them. A barrier under 0.15 eV has none, nor has a path with no top between its ends, or an end that is held or that lies over a dip. The isotope ratio is from the harmonic partition functions of the modes above. An error of 0.1 eV is a factor of 18 at 125 °C, and of 6 at 400 °C.", "forward at 125 °C": {"log10_per_second": {"HSE06": 0.5, "HISS": 0.2, "r²SCAN": 1.1, "r²SCAN+rVV10": 1.1, "RPBE": 0.6}, "spread_in_decades": 0.9, "rate_over_that_with_D_for_every_moving_H": 1.7}, "forward at 400 °C": {"log10_per_second": {"HSE06": 5.8, "HISS": 5.7, "r²SCAN": 6.2, "r²SCAN+rVV10": 6.2, "RPBE": 5.9}, "spread_in_decades": 0.5, "rate_over_that_with_D_for_every_moving_H": 1.4}}, "electrons_in_HSE06": {"gap of Ge, eV": 0.67, "start": {"iao_charges": {"F243": -0.51, "H244": 0.45, "O98": -0.78, "Al156": 1.33}}, "top": {"iao_charges": {"F243": -0.5, "H244": 0.4, "O98": -0.76, "Al156": 1.35}}, "end": {"iao_charges": {"F243": -0.54, "H244": 0.39, "O98": -0.74, "Al156": 1.35}}}, "ends_in_HSE06": {"start": [{"atom": "F243", "bonds_angstrom": {"H244": 0.957}}, {"atom": "H244", "bonds_angstrom": {"F243": 0.957}}, {"atom": "O98", "bonds_angstrom": {"Ge95": 1.809, "Ge96": 1.832, "Al156": 2.035}, "bond_angles_degrees": [96.4, 123.4, 139.1]}, {"atom": "Al156", "bonds_angstrom": {"O130": 1.774, "O234": 1.85, "O227": 1.885, "O106": 1.902, "O98": 2.035}}], "end": [{"atom": "F243", "bonds_angstrom": {"Al156": 1.85}}, {"atom": "H244", "bonds_angstrom": {"O98": 1.049}}, {"atom": "O98", "bonds_angstrom": {"H244": 1.049, "Ge95": 1.89, "Ge96": 1.9}, "bond_angles_degrees": [97.1, 108.7, 152.9]}, {"atom": "Al156", "bonds_angstrom": {"O130": 1.795, "F243": 1.85, "O227": 1.855, "O234": 1.866, "O106": 2.042}}]}, "near_atoms_in_HSE06_angstrom": {"start": {"H244": [1.5, -0.81, 1.19], "O98": [-0.66, 0.89, -0.43], "F243": [0.92, -1.24, 0.58], "Al156": [-1.43, 0.9, 1.45], "Ge95": [-1.76, -0.4, -1.08], "O106": [-2.24, -0.61, 0.64], "Ge96": [0.52, 2.14, -1.05], "O130": [0.12, 1.11, 2.3], "O234": [-1.54, 2.73, 1.17], "O107": [1.06, 3.05, 0.31], "H102": [3.16, -1.28, -0.08], "Ge85": [-0.56, -2.13, -2.29], "Ge88": [2.17, 0.85, -2.37], "Al160": [0.31, 2.92, 1.91], "O182": [2.66, -0.29, 2.2], "O131": [-1.65, -3.33, 0.31], "Al209": [-2.77, -2.24, 1.32], "Ge80": [0.82, -0.68, -3.75], "O207": [-1.44, -2.54, 2.66], "Al242": [1.74, 0.99, 3.26], "Ge94": [-0.1, -3.97, -0.69], "O227": [-2.97, 1.21, 2.49], "O105": [0.66, -4.2, 0.98], "Al169": [-3.24, 2.72, 1.62], "Al133": [4.31, 0.28, 1.46], "Al161": [3.18, -1.92, 2.96], "O134": [1.74, -2.73, 3.59], "O223": [3.39, -3.42, 1.9], "O202": [-2.38, -0.34, 4.62], "Al144": [-3.5, 1.03, 4.18]}, "top, those over 0.1 Å from the start": {"H244": [0.0, 0.0, 0.0], "O98": [-0.41, 0.62, -0.88], "F243": [0.01, -0.57, 1.01], "Al156": [-1.36, 0.67, 1.71], "Ge95": [-1.95, -0.39, -1.17], "O106": [-2.42, -0.53, 0.56], "Ge96": [0.59, 2.18, -1.16], "O130": [0.07, 1.22, 2.63], "O234": [-1.48, 2.41, 1.04], "O107": [1.1, 2.87, 0.33], "H102": [2.98, -1.19, -0.08], "Ge85": [-0.67, -2.13, -2.32], "Ge88": [2.21, 0.89, -2.47], "O182": [2.73, -0.21, 2.3], "O227": [-2.91, 1.15, 2.6], "O105": [0.64, -4.1, 0.98], "Al169": [-3.15, 2.58, 1.6]}, "end, those over 0.1 Å from the start": {"H244": [-0.05, 0.09, -0.12], "O98": [-0.44, 0.63, -0.93], "F243": [-0.08, -0.52, 1.05], "Al156": [-1.34, 0.66, 1.73], "Ge95": [-1.99, -0.41, -1.18], "O106": [-2.48, -0.54, 0.54], "Ge96": [0.6, 2.2, -1.17], "O130": [0.07, 1.25, 2.67], "O234": [-1.46, 2.39, 1.04], "O107": [1.11, 2.86, 0.33], "H102": [2.98, -1.19, -0.08], "Ge85": [-0.68, -2.13, -2.32], "Ge88": [2.21, 0.89, -2.48], "O182": [2.72, -0.2, 2.31], "Al242": [1.78, 1.03, 3.36], "O227": [-2.9, 1.14, 2.6], "O105": [0.64, -4.09, 0.98], "Al169": [-3.14, 2.56, 1.6], "Al144": [-3.47, 1.02, 4.28]}}, "other_routes_in_r²SCAN": ["Its top lies 0.72 eV under the given one's, and in it Ge93–H104 also breaks, Ge94–O131 also breaks and H104–O189 also forms."], "run_times": ["r²SCAN relaxation in our DFT code (242 atoms): 102 s on 16 vCPUs (AMD EPYC).", "r²SCAN single point with a search for lower states in our DFT code, 4 runs (242 to 244 atoms): 150 to 270 s each on 16 vCPUs (AMD EPYC).", "sketches of the reaction's routes from a model of springs: 4 s on 2 vCPUs (AMD EPYC).", "searches for saddles and their ends with a learned potential, and not DFT (244 atoms): 13 s on one shared H100.", "r²SCAN single point in our DFT code, 2 runs (244 atoms): 54 to 68 s each on 16 vCPUs (AMD EPYC).", "r²SCAN relaxation of a reaction's end in our DFT code, 4 runs (244 atoms): 122 to 393 s each on 16 vCPUs (AMD EPYC, AMD EPYC 9755, Intel Xeon).", "search of the reaction's routes with the learned potential PET-MAD (244 atoms): 925 s on 16 vCPUs (AMD EPYC).", "r²SCAN elastic band in our DFT code, 2 runs (244 atoms): 850 to 2,341 s each on 32 vCPUs (AMD EPYC, Intel Xeon).", "HSE06 relaxation in our DFT code (242 atoms): 231 s on 32 vCPUs (AMD EPYC).", "HSE06 single point with a search for lower states in our DFT code (242 atoms): 51 s on one H100.", "HSE06 relaxation of a reaction's end in our DFT code, 2 runs (244 atoms): 163 to 233 s each on 32 vCPUs (AMD EPYC, Intel Xeon).", "HSE06 elastic band in our DFT code (244 atoms): 2,069 s on 32 vCPUs (AMD EPYC).", "HSE06 single point with a search for lower states in our DFT code, 3 runs (244 atoms): 909 to 1,482 s each on 32 vCPUs (AMD EPYC, Intel Xeon).", "HISS single point with a search for lower states in our DFT code, 3 runs (244 atoms): 791 to 1,682 s each on 32 vCPUs (AMD EPYC, AMD EPYC 9755, Intel Xeon).", "HISS single point with a search for lower states in our DFT code (242 atoms): 83 s on one H200.", "RPBE single point with a search for lower states in our DFT code, 4 runs (242 to 244 atoms): 141 to 269 s each on 16 vCPUs (AMD EPYC, Intel Xeon).", "r²SCAN+rVV10 single point with a search for lower states in our DFT code, 4 runs (242 to 244 atoms): 178 to 294 s each on 16 vCPUs (AMD EPYC, Intel Xeon).", "r²SCAN displacements of hydrogen in our DFT code, 3 runs (244 atoms): 425 to 712 s each on 16 vCPUs (Intel Xeon)."]}